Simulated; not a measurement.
{"formula": "RbPbIF2", "space_group": "Cmcm", "property": "band gap", "method": {"name": "HSE06, without phonons or spin–orbit coupling, but for the values that name the coupling", "program": "dft", "known_error": "In our tests on ten halides of Tl or Pb, HSE06 without spin–orbit coupling missed the measured gap by 0.3 eV on average, either way."}, "notes": ["The change that spin–orbit coupling makes to the gap is from HSE06 made self-consistent with it.", "In our tests on five halides of Tl or Pb, HSE06's gap with the coupling was 0.4 to 1.0 eV narrower than the measured one.", "Coordinates of k are in the reciprocal axes of the conventional cell."], "structure": {"cell": {"a": 6.468, "b": 13.641, "c": 6.054}, "sites": [["Rb", "4c", 0, 0.1015, 0.25], ["Pb", "4c", 0, 0.4087, 0.25], ["I", "4c", 0, 0.7539, 0.25], ["F", "8e", 0.2932, 0, 0]], "relaxed_in": "r²SCAN", "starting_structure": "a calculated one from the Open Quantum Materials Database"}, "values": {"band_gap_eV": 4.23, "gap_type": "indirect", "valence_top_at": "zone-boundary point k = (0.5, 0.5, 0.5)", "conduction_bottom_at": "zone-boundary point k = (0, 1, 0)", "least_direct_gap_eV": 4.33, "least_direct_gap_at": "zone-boundary point k = (0, 1, 0)", "band_gap_with_spin_orbit_eV": 3.66, "gap_type_with_spin_orbit": "direct, or nearly so", "least_direct_gap_with_spin_orbit_eV": 3.66}, "ground_state": {"method": "r²SCAN", "program": "dft", "energy_above_hull_meV_per_atom": 0, "band_gap_eV": 3.71, "band_gap_with_spin_orbit_eV": 3.14, "magnetic_order": "none"}, "run_times": {"this_property": ["HSE06 single point with band energies, 2 runs (10 atoms, 3×3×3 k-mesh): 17 s (bands at 7 k-points) and 21 s (bands at 2 k-points) on 16 vCPUs (Intel Xeon).", "HSE06+SOC single point with band energies (10 atoms, 3×3×3 k-mesh, bands at 2 k-points): 2.1 min on 16 vCPUs (Intel Xeon).", "Together these used 44 vCPU-minutes."]}}